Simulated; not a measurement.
{"formula": "HgGa2S4", "space_group": "I-4", "property": "surface energy and band edges", "of": {"face": "(1 1 0)", "termination": "half a plane of Ga, with S at 0.17 Å beneath it as cut"}, "method": {"name": "r²SCAN on a slab", "program": "dft"}, "notes": ["The cut leaves half of one plane on each side, and a face that ends in a whole plane can have very different values.", "The cut breaks 4.9 Ga–S (2.29 Å) and 4.9 Hg–S (2.56 Å) bonds per nm², for the two new faces together.", "The slab is bare and stoichiometric. A learned potential (PET-OMat) chose its cut and starting positions, from which r²SCAN relaxed it, with its middle held.", "The values leave out spin–orbit coupling.", "The remaining notes are on the crystal's structure and ground state.", "The gap in r²SCAN is typically 20 to 30% too narrow, by our tests."], "caution": "Some of these results are doubtful; see the notes after them.", "values": {"surface_energy_J_per_m2": null, "ionisation_energy_eV": null, "electron_affinity_eV": null}, "structure": {"cell": {"a": 5.588, "c": 10.26}, "sites": [["Hg", "2a", 0, 0, 0], ["Ga", "2b", 0, 0, 0.5], ["Ga", "2c", 0, 0.5, 0.25], ["S", "8g", 0.2306, 0.2269, 0.6365]], "relaxed_in": "r²SCAN", "starting_structure": "a measured one from the Crystallography Open Database", "slab": {"atoms": 84, "thickness_A": 23.7, "surface_cell": {"a": 7.9, "b": 10.26, "gamma": 90.0}}}, "ground_state": {"method": "r²SCAN", "program": "dft", "energy_above_hull_meV_per_atom": 0, "magnetic_order": "none"}, "notes_on_the_results": {"notes": ["More than 3.5 Å below the face, neighbouring atoms move 0.6 Å against each other as the slab relaxes, so it may no longer be a piece of this crystal. So its figures are unreliable, and none is given as a value.", "The remaining notes are on the crystal's structure and ground state.", "Learned potentials relaxed some other structures of this formula and put them higher, and DFT didn't calculate them, so one may still be lower."], "on_the_method": {"known_error": "None applies, since it gives no value."}}, "run_times": {"this_property": ["The learned potential PET-OMat, first guess at the structure, which DFT may not use (7 atoms): 12 s on 4 vCPUs (AMD EPYC).", "The learned potential PET-OMat, screening and relaxations of candidate slabs, 4 runs (at most 128 atoms): from 66 s (1 face) to 7.8 min (13 faces) on 16 vCPUs (AMD EPYC), summing to 12 min.", "r²SCAN single point, 14 runs: from 15 s (35 atoms, 16 k-points, cell with vacuum) to 2.0 min (42 atoms, 81 k-points, cell with vacuum) on 16 vCPUs (AMD EPYC), summing to 12 min.", "r²SCAN single point, 7 runs: from 9 s (7 atoms, 112 k-points) to 42 s (28 atoms, 8 k-points, cell with vacuum) on 4 vCPUs (AMD EPYC), summing to 2.2 min.", "r²SCAN relaxation in a fixed cell, 4 runs (6 k-points, cell with vacuum): from 18 s (28 atoms, 5 steps) to 2.2 min (84 atoms, 9 steps) on 16 vCPUs (AMD EPYC), summing to 3.8 min.", "r²SCAN single point with band energies, 2 runs (cell with vacuum): 45 s (42 atoms, 8 k-points, bands at 18 k-points) and 1.9 min (84 atoms, 6 k-points, bands at 14 k-points) on 16 vCPUs (AMD EPYC).", "r²SCAN single point with band energies (7 atoms, 4×4×4 k-mesh, bands at 1 k-point): 6 s on 4 vCPUs (AMD EPYC).", "HSE06 single point with band energies (7 atoms, 4×4×4 k-mesh, bands at 1 k-point): 31 s on 16 vCPUs (Intel Xeon).", "HSE06 single point (28 atoms, 6 k-points, cell with vacuum): 49 s on 16 vCPUs (AMD EPYC).", "Together these used 8.6 vCPU-hours.", "These runs were for 6 cuts of its faces together."]}}